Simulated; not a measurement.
{"formula": "Au2NiAl", "space_group": "P4mm", "property": "relaxed structure and formation energy", "method": {"name": "r²SCAN", "program": "dft", "known_error": "On alloys and other crystals with few anions or none in our tests, it missed measured formation enthalpies by 0.05 eV per atom and volumes by 1.5% on average. Its competing phases and elements may have used any of our builds. Put on one zero, their energies agreed within 0.13 meV per atom in nine of ten, but about one magnetic run in fifty ended in another state."}, "notes": ["A learned potential took the relaxation's first steps, and DFT finished it. No distortion of lower symmetry was looked for, except any that an order of spins or orbitals brings, so the crystal may be unstable against one.", "The values with spin–orbit coupling rest on a further run, with no atom moved. All the others leave it out.", "The hull is built from a list of measured and predicted phases of these elements, in the same method. Most of those were relaxed by a learned potential and then loosely by DFT, which in a few left the potential's cell as it was.", "In our tests the cohesive energies of 22 transition metals missed by 0.4 eV per atom on average, and a compound carries its elements' errors in proportion.", "The states at the Fermi level are averaged over about 0.1 eV.", "A label such as Au1 counts that element's sites, in the structure's order.", "The formation energy is relative to fcc Au, ferromagnetic fcc Ni and fcc Al."], "structure": {"cell": {"a": 2.993, "c": 6.568}, "sites": [["Au", "1a", 0, 0, 0], ["Au", "1b", 0.5, 0.5, 0.3124], ["Ni", "1a", 0, 0, 0.5641], ["Al", "1b", 0.5, 0.5, 0.7453]], "relaxed_in": "r²SCAN", "before_relaxation": {"source": "a calculated one from the Alexandria database", "space_group": "P4mm", "cell": {"a": 3.046, "c": 6.563}, "sites": [["Au", "1a", 0, 0, 0], ["Au", "1b", 0.5, 0.5, 0.3129], ["Ni", "1a", 0, 0, 0.5664], ["Al", "1b", 0.5, 0.5, 0.7456]]}}, "values": {"formation_energy_eV_per_atom": -0.276, "energy_above_hull_meV_per_atom": 62, "cohesive_energy_eV_per_atom": 4.05, "band_gap_eV": 0.0, "states_at_fermi_level_per_eV_per_atom": 0.34, "unenhanced_sommerfeld_coefficient_mJ_per_K2_per_mol_of_atoms": 0.8, "density_g_per_cm3": 13.53, "volume_Å3_per_atom": 14.71, "magnetic_order": "none", "formation_energy_with_spin_orbit_eV_per_atom": -0.285, "band_gap_with_spin_orbit_eV": 0.0, "states_at_fermi_level_with_spin_orbit_per_eV_per_atom": 0.35, "dimensions_of_bonding": 3, "is_polar": true, "nearest_neighbours_Å": {"Ni–Al": 2.43, "Au–Ni": 2.69, "Au–Al": 2.7}, "neighbours": {"Au1": "4 Al at 2.70 Å, 1 Ni at 2.86 Å and 8 Au (4 at 2.95 and 4 at 2.99 Å)", "Au2": "4 Ni at 2.69 Å, 1 Al at 2.84 Å and 8 Au (4 at 2.95 and 4 at 2.99 Å)", "Ni": "4 Al at 2.43 Å and 5 Au (4 at 2.69 and 1 at 2.86 Å)", "Al": "4 Ni at 2.43 Å and 5 Au (4 at 2.70 and 1 at 2.84 Å)"}, "shortest_distances_of_other_pairs_Å": {"Ni–Ni": 2.99, "Al–Al": 2.99}, "lowest_mixture_of_other_formulas": [{"formula": "NiAl", "space_group": "Pm-3m", "share_of_atoms": 0.5, "formation_energy_eV_per_atom": -0.676, "structure_is_from": "the Materials Project"}, {"formula": "Au", "share_of_atoms": 0.5}], "energy_above_that_mixture_meV_per_atom": 62}, "notes_on_the_results": {"notes": ["Another structure of this formula, one built by analogy with a form of Au₂MnAl, in space group Fm-3m, lies 45 meV per atom above the crystal.", "No lower state came from starting with parallel or opposed spins."]}, "run_times": {"relaxation_and_ground_state": ["The learned potential PET-OMat, first guess at the structure, which DFT may not use (4 atoms): 7 s on 4 vCPUs (AMD EPYC).", "r²SCAN single point, 9 runs: from 6 s (4 atoms, 576 k-points, light settings) to 26 s (8 atoms, 288 k-points, spin-polarised, light settings) on 4 vCPUs (AMD EPYC), summing to 1.9 min.", "r²SCAN relaxation (4 atoms, 576 k-points, 6 steps): 11 s on 4 vCPUs (AMD EPYC).", "r²SCAN relaxation (4 atoms, 3,388 k-points, 7 steps): 17 s on 16 vCPUs (AMD EPYC).", "r²SCAN single point with band energies (4 atoms, 726 k-points, bands at 325 k-points): 18 s on 4 vCPUs (AMD EPYC).", "r²SCAN single point with density of states (4 atoms, 2,744 k-points): 19 s on 4 vCPUs (AMD EPYC).", "r²SCAN+SOC single point with density of states (4 atoms, 2,744 k-points): 21 s on 16 vCPUs (AMD EPYC).", "Together these used 22 vCPU-minutes."]}}